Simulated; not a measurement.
{"formula": "Ba2B5O9(OH)", "space_group": "P2_1/c", "property": "relaxed structure and formation energy", "method": {"name": "r²SCAN", "program": "dft", "known_error": "On oxides and halides in our tests, it missed measured formation enthalpies by 0.07 eV per atom and volumes by 1% on average. Its competing phases and elements may have used any of our builds. Put on one zero, their energies agreed within 0.13 meV per atom in nine of ten, but about one magnetic run in fifty ended in another state."}, "notes": ["A learned potential took the relaxation's first steps, and DFT finished it. No distortion of lower symmetry was looked for, except any that an order of spins or orbitals brings, so the crystal may be unstable against one.", "The hull is built from a list of measured and predicted phases of these elements, in the same method. Most of those were relaxed by a learned potential and then loosely by DFT, which in a few left the potential's cell as it was.", "A label such as Ba1 counts that element's sites, in the structure's order.", "The formation energy is relative to bcc Ba, H₂ molecules, α-rhombohedral B and O₂ molecules.", "Our list of phases has no other structure of this formula, so none was compared.", "The gap in r²SCAN is typically 20 to 30% too narrow, by our tests."], "structure": {"cell": {"a": 6.644, "b": 8.65, "c": 14.728, "beta": 93.51}, "sites": [["Ba", "4e", -0.0003, 0.1537, 0.3934], ["Ba", "4e", 0.4542, 0.5106, 0.7205], ["H", "4e", 0.0915, 0.0207, 0.0597], ["B", "4e", 0.0389, 0.172, 0.6909], ["B", "4e", 0.0623, 0.5458, 0.3244], ["B", "4e", 0.2916, 0.7353, 0.8895], ["B", "4e", 0.332, 0.1862, 0.5771], ["B", "4e", 0.4463, 0.6926, 0.0504], ["O", "4e", 0.0622, 0.1685, 0.2197], ["O", "4e", 0.0723, 0.541, 0.6129], ["O", "4e", 0.1324, 0.0659, 0.7573], ["O", "4e", 0.1426, 0.1516, 0.5994], ["O", "4e", 0.1712, 0.6302, 0.8317], ["O", "4e", 0.2384, 0.6051, 0.376], ["O", "4e", 0.2858, 0.6905, 0.9865], ["O", "4e", 0.3598, 0.194, 0.4844], ["O", "4e", 0.4253, 0.6903, 0.1396], ["O", "4e", 0.4898, 0.2153, 0.638]], "relaxed_in": "r²SCAN", "before_relaxation": {"source": "a measured one from the Crystallography Open Database", "space_group": "P2_1/c", "cell": {"a": 6.633, "b": 8.625, "c": 14.68, "beta": 93.46}, "sites": [["Ba", "4e", 0.0023, 0.1536, 0.3939], ["Ba", "4e", 0.453, 0.5118, 0.7201], ["H", "4e", 0.1049, 0.0097, 0.0585], ["B", "4e", 0.0387, 0.1736, 0.6916], ["B", "4e", 0.0619, 0.5446, 0.3255], ["B", "4e", 0.2908, 0.7354, 0.8898], ["B", "4e", 0.3331, 0.1849, 0.5773], ["B", "4e", 0.4464, 0.69, 0.0501], ["O", "4e", 0.0629, 0.1661, 0.2195], ["O", "4e", 0.0732, 0.5425, 0.6112], ["O", "4e", 0.1326, 0.0691, 0.7589], ["O", "4e", 0.1428, 0.1509, 0.5998], ["O", "4e", 0.171, 0.6306, 0.8311], ["O", "4e", 0.238, 0.6042, 0.3771], ["O", "4e", 0.2848, 0.6892, 0.9867], ["O", "4e", 0.3603, 0.1914, 0.4842], ["O", "4e", 0.4258, 0.6881, 0.1397], ["O", "4e", 0.4893, 0.216, 0.6381]]}}, "values": {"formation_energy_eV_per_atom": -2.734, "energy_above_hull_meV_per_atom": 0, "cohesive_energy_eV_per_atom": 6.39, "band_gap_eV": 5.43, "gap_is_direct": false, "least_direct_gap_eV": 5.45, "density_g_per_cm3": 3.85, "volume_Å3_per_atom": 11.73, "magnetic_order": "none", "dimensions_of_bonding": 3, "is_polar": false, "nearest_neighbours_Å": {"H–O": 0.96, "B–O": 1.33, "Ba–O": 2.62}, "neighbours": {"Ba1 and Ba2": "9 O at 2.62 to 3.12 Å [more O from 3.30 Å]", "H": "1 O at 0.96 Å, facing 1 O at 2.71 Å (O–H···O 137°)", "B1, B2 and B3": "4 O at 1.44 to 1.56 Å", "B4 and B5": "3 O at 1.33 to 1.41 Å", "O1": "2 B at 1.45 and 1.47 Å (121° apart) and 2 Ba at 2.62 and 3.03 Å", "O2": "1 H at 0.96 Å, 1 B at 1.52 Å and 2 Ba at 2.68 and 2.92 Å", "O3 and O5": "2 B at 1.45 to 1.48 Å (118 to 136° apart) and 2 Ba at 2.77 to 3.01 Å", "O4 and O10": "2 B (1 at 1.35 to 1.36 and 1 at 1.54 to 1.56 Å) (123 to 131° apart) and 2 Ba at 2.74 to 3.12 Å", "O6, O7 and O8": "2 B at 1.38 to 1.48 Å (122 to 127° apart) and 1 Ba at 2.69 to 2.75 Å", "O9": "1 B at 1.33 Å and 3 Ba (1 at 2.78 and 2 at 2.85 Å)"}, "shortest_distances_of_other_pairs_Å": {"Ba–B": 3.08}, "lowest_mixture_of_other_formulas": [{"formula": "Ba3B6O11(OH)2", "space_group": "Pc", "share_of_atoms": 0.667, "formation_energy_eV_per_atom": -2.697, "structure_is_from": "the Materials Project"}, {"formula": "BaB4O7", "space_group": "Pnma", "share_of_atoms": 0.333, "formation_energy_eV_per_atom": -2.807, "structure_is_from": "the Materials Project"}], "energy_above_that_mixture_meV_per_atom": 0}, "measured": ["Measured at an unlisted temperature: a = 6.633 Å, b = 8.625 Å, c = 14.680 Å and β = 93.46° (McMillen et al., Journal of Solid State Chemistry, 2011; COD 1563117). The relaxed volume is 0.8% larger. In the measured cell, the relaxed fractional coordinates put every atom but H within 0.04 Å of its measured place, and every H within 0.14 Å. A measured place of H is often rough, above all where it was found with X-rays, which hardly see H and put it too near the atom that it is bonded to.", "Measured: volume 11.64 Å³/atom (293 K, diffraction)."], "notes_on_the_results": {"notes": ["Through its 9 O, Ba1 shares a face with 1 B, edges with 4 Ba and 3 B, and corners with 7 B. Through its 9 O, Ba2 shares edges with 5 Ba and 4 B, and corners with 7 B. Through its 3 to 4 O, each B shares a face with 0 to 1 Ba, edges with 0 to 3 Ba, and corners with 1 to 5 Ba and 2 to 4 B (B–O–B 118 to 136°).", "The relaxed crystal is itself among the listed phases, one from the Materials Project, and the Materials Project or the COD lists a sample in its space group.", "No moments survive from a start with parallel spins.", "The band gap is indirect, from a point near k = (0.33, 0.11, 0) to Γ. The least direct gap lies at Γ. Here k is in the reciprocal axes of the conventional cell."]}, "run_times": {"relaxation_and_ground_state": ["The learned potential PET-MAD, first guess at the structure, which DFT may not use (72 atoms): 44 s on 4 vCPUs (AMD EPYC).", "r²SCAN single point, 2 runs (72 atoms): 22 s (12 k-points, spin-polarised) and 27 s (48 k-points) on 16 vCPUs (AMD EPYC).", "r²SCAN relaxation (72 atoms, 12 k-points, 9 steps): 22 s on 16 vCPUs (AMD EPYC).", "r²SCAN single point with band energies, 2 runs (72 atoms, 12 k-points): 26 s (bands at 26 k-points) and 52 s (bands at 63 k-points) on 16 vCPUs (AMD EPYC).", "Together these used 43 vCPU-minutes."]}}